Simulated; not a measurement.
{"formula": "La11Pd4Al9", "space_group": "Cmmm", "property": "electric field gradients and quadrupole couplings", "method": {"name": "r²SCAN", "program": "our DFT code", "known_error": "In our tests on 74 crystals, 83 quadrupole couplings of various elements lay typically 10% from the measured ones, and within 25% four times in five, though small ones can be far off."}, "notes": ["The gradients are for atoms at rest. Vzz is the tensor's principal value of largest size. A coupling is the size of eQVzz/h, for the isotope's tabulated quadrupole moment Q (Stone, IAEA, INDC(NDS)-0833, 2021). A site's number counts its element's sites in the structure's order.", "The gradient at Pd is what is left of large parts that cancel. In our repeats of gradients over 0.3 × 10²¹ V/m² that passed our other checks, our DFT code's and VASP's sizes differed by over a quarter at 3 of 36 sites of Pd and 12 of 55 of Pt."], "caution": "Some of these results are doubtful; see the notes after them.", "values": {"sites": {"La1": {"Vzz_1e21_V_per_m2": 16.2, "asymmetry": 0.03, "isotope": "139La", "quadrupole_coupling_size_MHz": 80.9, "highest_NQR_line_MHz": 17.3}, "La2": {"Vzz_1e21_V_per_m2": -5.27, "asymmetry": 0.19, "isotope": "139La", "quadrupole_coupling_size_MHz": 26.3, "highest_NQR_line_MHz": 5.61}, "La3": {"Vzz_1e21_V_per_m2": 12.7, "asymmetry": 0.34, "isotope": "139La", "quadrupole_coupling_size_MHz": 63.3, "highest_NQR_line_MHz": 13.4}, "La4": {"Vzz_1e21_V_per_m2": -5.94, "asymmetry": 0.15, "isotope": "139La", "quadrupole_coupling_size_MHz": 29.6, "highest_NQR_line_MHz": 6.33}, "La5": {"Vzz_1e21_V_per_m2": -12.8, "asymmetry": 0.86, "isotope": "139La", "quadrupole_coupling_size_MHz": 63.9, "highest_NQR_line_MHz": 12.6}, "Pd": {"Vzz_1e21_V_per_m2": 17.9, "asymmetry": 0.5, "isotope": "105Pd", "quadrupole_coupling_size_MHz": 286, "highest_NQR_line_MHz": 82.2}, "Al1": {"Vzz_1e21_V_per_m2": 0.67, "asymmetry": 0.49, "Vzz_axis": "along c", "isotope": "27Al", "quadrupole_coupling_size_MHz": 2.37, "highest_NQR_line_MHz": 0.682}, "Al2": {"Vzz_1e21_V_per_m2": 1.77, "asymmetry": 0.3, "Vzz_axis": "along c", "isotope": "27Al", "quadrupole_coupling_size_MHz": 6.29, "highest_NQR_line_MHz": 1.85}, "Al3": {"Vzz_1e21_V_per_m2": 1.47, "asymmetry": 0.66, "Vzz_axis": "along c", "isotope": "27Al", "quadrupole_coupling_size_MHz": 5.2, "highest_NQR_line_MHz": 1.46}}}, "structure": {"cell": {"a": 14.593, "b": 21.88, "c": 3.893}, "sites": [["La", "2a", 0, 0, 0], ["La", "4g", 0.309, 0, 0], ["La", "4i", 0, 0.1637, 0], ["La", "4i", 0, 0.3729, 0], ["La", "8p", 0.2349, 0.177, 0], ["Pd", "8q", 0.1593, 0.3974, 0.5], ["Al", "2c", 0.5, 0, 0.5], ["Al", "8q", 0.0972, 0.2694, 0.5], ["Al", "8q", 0.1523, 0.0677, 0.5]], "relaxed_in": "r²SCAN", "starting_structure": "a guess, made by putting other elements into a known structure and scaling its cell"}, "ground_state": {"method": "r²SCAN", "program": "our DFT code", "energy_above_hull_meV_per_atom": 39, "magnetic_order": "none"}, "notes_on_the_results": {"notes": ["By Löwdin's projections, Al1's p orbital along the axis of Vzz holds 0.70 electrons, and the two across it 0.78 each on average; Al2's p orbital along the axis of Vzz holds 0.66 electrons, and the two across it 0.78 each on average; Al3's p orbital along the axis of Vzz holds 0.68 electrons, and the two across it 0.77 each on average. These counts move charge from anions to cations, so they compare only between sites with like neighbours, and to about 0.03 electron. In our tests an imbalance of under 0.2 electron followed the gradient poorly.", "At La1, La2, La3, La4, La5 and Pd, a coarser mesh of k-points may change the gradient by up to a quarter, or by 0.04 × 10²¹ V/m² where it is small.", "Where the asymmetry is near 1, Vzz's sign and axis say little."]}, "run_times": {"this_property": ["Our DFT code, r²SCAN single point with electric field gradients, 2 runs (24 atoms): 16 s (168 k-points) and 25 s (300 k-points) on 16 vCPUs (AMD EPYC).", "Our DFT code, r²SCAN single point (24 atoms, 168 k-points): 33 s on 16 vCPUs (Intel Xeon).", "Together these used 20 vCPU-minutes."]}}